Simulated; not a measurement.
{"formula": "MgCoNiSn", "space_group": "F-43m", "property": "magnetic ground state among collinear orders", "method": {"name": "r²SCAN", "program": "dft", "known_error": "On metals of V to Ni other than oxides and halides in our tests, it told rightly whether a magnet has a net moment or is an antiferromagnet in 82 of 96, made strong magnets' net moments 14% too large on average, and gave moments to 13 of 22 that have no magnetic order. Its competing phases and elements may have used any of our builds. Put on one zero, their energies agreed within 0.13 meV per atom in nine of ten, but about one magnetic run in fifty ended in another state."}, "notes": ["The moments are spins alone, and a site's is that within a sphere whose radius is about 0.4 of its atom's shortest bond.", "The values with spin–orbit coupling rest on a further run, with no atom moved and the spins started along c. All the others leave it out.", "The polarisation is averaged over about 0.1 eV.", "Moments that are too large can reverse the polarisation's sign, as they do in iron.", "r²SCAN puts the magnetic metals Cr, Fe and Co too low in energy beside many of their compounds, so one that has been made can seem unstable, most of all where that element is among its competing phases.", "In our tests r²SCAN made most magnetic metals' net moments too large, a few by over half. A weak moment can be several times too large, and even a large one may not be real."], "caution": "Some of these results are doubtful; see the notes after them.", "values": {"magnetic_order": "ferromagnetic", "kind_of_order_is_decided_in_this_method": false, "net_moment_μB_per_formula_unit": 1.46, "magnetisation_T": 0.29, "site_moments_μB": {"Mg": -0.03, "Co": 1.38, "Ni": 0.28}, "spin_polarisation_at_fermi_level_percent": 17, "with_spin_orbit": {"sizes_of_spin_moments_μB": {"Co": 1.37, "Ni": 0.28}, "net_spin_moment_μB_per_formula_unit": 1.44}, "without_it_on_the_same_k_points": {"sizes_of_spin_moments_μB": {"Co": 1.37, "Ni": 0.28}, "net_spin_moment_μB_per_formula_unit": 1.44}, "list_of_orders": [{"order": "parallel spins", "energy_meV_per_magnetic_atom": 0}, {"order": "spins opposed in 2/3 of the Co–Co pairs at 4.34 Å and none at 6.13 Å", "energy_meV_per_magnetic_atom": 6.0}, {"order": "spins opposed in 1/3 of the Co–Co pairs at 4.34 Å and 1/3 at 6.13 Å", "energy_meV_per_magnetic_atom": 40}, {"order": "spins opposed in 2/3 of the Co–Co pairs at 4.34 Å and 1/3 at 6.13 Å", "energy_meV_per_magnetic_atom": 40}]}, "structure": {"cell": {"a": 6.132}, "sites": [["Mg", "4a", 0, 0, 0], ["Co", "4c", 0.25, 0.25, 0.25], ["Ni", "4d", 0.75, 0.75, 0.75], ["Sn", "4b", 0.5, 0.5, 0.5]], "relaxed_in": "r²SCAN", "starting_structure": "a calculated one from the Open Quantum Materials Database"}, "ground_state": {"method": "r²SCAN", "program": "dft", "energy_above_hull_meV_per_atom": 80}, "notes_on_the_results": {"notes": ["By their coarse meshes of k-points, the list's energies can be several meV off.", "The magnetic order is undecided, since the lowest states are too close to rank with confidence. One of them has opposed spins and no net moment, and the values are for another.", "This is the lowest state found from six collinear starts. The list's distances and energies, per Co, are from rougher runs with fewer k-points, on the structure relaxed from parallel spins. With the two compared states relaxed and with the full k-points, the best other state lies 1.0 meV per Co higher. The list leaves out further states, from +113 up."]}}